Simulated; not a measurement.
{"series": "The ions of ZrCpₙMe2, in the gas", "what_changes": "the number of Cp ligands, n", "about": "These values are gathered from the members' own records, and the series may have further members that aren't given here. A pair of members is compared in the methods that have both. The methods disagree on it if two put it in opposite orders, each by more than any stated margin, and it's otherwise too close to tell if one is within that margin. Signs are counted likewise. A percentage is null where the mean size is within the margin. Agreement between methods doesn't show that they're right.", "quantities": [{"quantity": "the vertical ionisation energy, in eV", "methods_and_checks": ["Single points in PySCF, in a triple-zeta basis with diffuse functions (quadruple zeta for CCSD(T)), on ωB97X-D3(BJ) structures, with a shared spin–orbit shift and, unless the value is vertical, zero-point energy. A member may never have been made. The check that follows covers only the members that are marked as within it. On 24 measured vertical ionisation energies of transition metals' compounds (d⁰ and d¹⁰ halides and oxides, metallocenes and two carbonyls), ωB97M-V is off by a mean of 0.22 eV (2.3%), which passes the limit of 5% that was set beforehand, as do its trends."], "members": [{"member": "ZrMe2", "note": "The singlet of ZrMe2 lies too close to its triplet to be sure of its spin.", "ωB97M-V": 6.28, "PBE0-D3(BJ)": 6.37, "r²SCAN-D4": 6.39, "B2GP-PLYP-D3(BJ)": 6.3, "CCSD(T)": 6.34}, {"member": "ZrCpMe2", "ωB97M-V": 6.16, "PBE0-D3(BJ)": 6.14, "r²SCAN-D4": 6.17, "B2GP-PLYP-D3(BJ)": 6.15, "CCSD(T)": 6.22}, {"member": "ZrCp2Me2", "ωB97M-V": 8.58, "PBE0-D3(BJ)": 8.26, "r²SCAN-D4": 8.1, "B2GP-PLYP-D3(BJ)": 8.43}], "agreement": {"margin": 0.05, "all methods": {"on_each_member's_sign": {"agree": 3, "disagree": 0}, "on_each_pair's_order": {"agree": 3, "disagree": 0}}, "PBE0-D3(BJ) against ωB97M-V": {"on_each_member's_sign": {"agree": 3, "disagree": 0}, "on_each_pair's_order": {"agree": 3, "disagree": 0}, "mean_difference": -0.0833, "mean_absolute_difference_as_percent_of_the_mean_size": 2.0, "mean_absolute_difference_in_changes_between_members_as_percent_of_their_mean_size": 16.9}, "r²SCAN-D4 against ωB97M-V": {"on_each_member's_sign": {"agree": 3, "disagree": 0}, "on_each_pair's_order": {"agree": 3, "disagree": 0}, "mean_difference": -0.12, "mean_absolute_difference_as_percent_of_the_mean_size": 2.9, "mean_absolute_difference_in_changes_between_members_as_percent_of_their_mean_size": 24.4}, "B2GP-PLYP-D3(BJ) against ωB97M-V": {"on_each_member's_sign": {"agree": 3, "disagree": 0}, "on_each_pair's_order": {"agree": 3, "disagree": 0}, "mean_difference": -0.0467, "mean_absolute_difference_as_percent_of_the_mean_size": 0.9, "mean_absolute_difference_in_changes_between_members_as_percent_of_their_mean_size": 7.0}, "CCSD(T) against ωB97M-V": {"on_each_member's_sign": {"agree": 2, "disagree": 0}, "on_each_pair's_order": {"agree": 1, "disagree": 0}, "mean_difference": 0.06, "mean_absolute_difference_as_percent_of_the_mean_size": 1.0, "mean_absolute_difference_in_changes_between_members_as_percent_of_their_mean_size": 0.0}}}, {"quantity": "the adiabatic ionisation energy, in eV", "methods_and_checks": ["Single points in PySCF, in a triple-zeta basis with diffuse functions (quadruple zeta for CCSD(T)), on ωB97X-D3(BJ) structures, with a shared spin–orbit shift and, unless the value is vertical, zero-point energy. A member may never have been made. Each ion has the lowest form that any start reached. Other isomers weren't searched for, and may lie lower. The check that follows covers only the members that are marked as within it. On 23 measured adiabatic ionisation energies of transition metals' compounds (small oxides, carbonyls, Cp compounds and three monofluorides), ωB97M-V is off by a mean of 0.22 eV (2.9%), which passes the limit of 5% that was set beforehand, as do its trends."], "members": [{"member": "ZrMe2", "note": "The singlet of ZrMe2 lies too close to its triplet to be sure of its spin.", "ωB97M-V": 6.12, "PBE0-D3(BJ)": 6.19, "r²SCAN-D4": 6.22, "B2GP-PLYP-D3(BJ)": 6.12, "CCSD(T)": 6.17}, {"member": "ZrCpMe2", "ωB97M-V": 5.93, "PBE0-D3(BJ)": 5.86, "r²SCAN-D4": 5.87, "B2GP-PLYP-D3(BJ)": 5.88, "CCSD(T)": 5.96}, {"member": "ZrCp2Me2", "ωB97M-V": 7.7, "PBE0-D3(BJ)": 7.56, "r²SCAN-D4": 7.52, "B2GP-PLYP-D3(BJ)": 7.63}], "agreement": {"margin": 0.05, "all methods": {"on_each_member's_sign": {"agree": 3, "disagree": 0}, "on_each_pair's_order": {"agree": 3, "disagree": 0}}, "PBE0-D3(BJ) against ωB97M-V": {"on_each_member's_sign": {"agree": 3, "disagree": 0}, "on_each_pair's_order": {"agree": 3, "disagree": 0}, "mean_difference": -0.0467, "mean_absolute_difference_as_percent_of_the_mean_size": 1.4, "mean_absolute_difference_in_changes_between_members_as_percent_of_their_mean_size": 11.9}, "r²SCAN-D4 against ωB97M-V": {"on_each_member's_sign": {"agree": 3, "disagree": 0}, "on_each_pair's_order": {"agree": 3, "disagree": 0}, "mean_difference": -0.0467, "mean_absolute_difference_as_percent_of_the_mean_size": 1.7, "mean_absolute_difference_in_changes_between_members_as_percent_of_their_mean_size": 15.8}, "B2GP-PLYP-D3(BJ) against ωB97M-V": {"on_each_member's_sign": {"agree": 3, "disagree": 0}, "on_each_pair's_order": {"agree": 3, "disagree": 0}, "mean_difference": -0.04, "mean_absolute_difference_as_percent_of_the_mean_size": 0.6, "mean_absolute_difference_in_changes_between_members_as_percent_of_their_mean_size": 4.0}, "CCSD(T) against ωB97M-V": {"on_each_member's_sign": {"agree": 2, "disagree": 0}, "on_each_pair's_order": {"agree": 1, "disagree": 0}, "mean_difference": 0.04, "mean_absolute_difference_as_percent_of_the_mean_size": 0.7, "mean_absolute_difference_in_changes_between_members_as_percent_of_their_mean_size": 10.5}}}, {"quantity": "the adiabatic electron affinity, in eV", "methods_and_checks": ["Single points in PySCF, in a triple-zeta basis with diffuse functions (quadruple zeta for CCSD(T)), on ωB97X-D3(BJ) structures, with a shared spin–orbit shift and, unless the value is vertical, zero-point energy. A member may never have been made. Each ion has the lowest form that any start reached. Other isomers weren't searched for, and may lie lower. The check that follows covers only the members that are marked as within it. On 36 measured adiabatic electron affinities of transition metals' compounds (mostly oxides and carbonyls, with only two halides), ωB97M-V is off by a mean of 0.20 eV (9.8%), which passes the limit of 12% that was set beforehand, as do its trends."], "members": [{"member": "ZrMe2", "note": "The singlet of ZrMe2 lies too close to its triplet to be sure of its spin. In the reference determinant of B2GP-PLYP-D3(BJ), ZrMe2⁻ is a mixture of spins (⟨S²⟩ is 1.11, against 0.75 for a pure doublet), which makes B2GP-PLYP-D3(BJ) less sure.", "ωB97M-V": 0.72, "PBE0-D3(BJ)": 0.56, "r²SCAN-D4": 0.56, "B2GP-PLYP-D3(BJ)": 0.62, "CCSD(T)": 0.89}, {"member": "ZrCpMe2", "note": "The methods disagree on the spin of ZrCpMe2⁻: the triplet is lower in PBE0-D3(BJ) and r²SCAN-D4, by up to 0.16 eV. The relaxed ZrCpMe2⁻ is taken as the singlet in every method.", "ωB97M-V": 0.3, "PBE0-D3(BJ)": 0.23, "r²SCAN-D4": 0.24, "B2GP-PLYP-D3(BJ)": 0.39, "CCSD(T)": 0.48}, {"member": "ZrCp2Me2", "ωB97M-V": 0.18, "PBE0-D3(BJ)": 0.21, "r²SCAN-D4": 0.26, "B2GP-PLYP-D3(BJ)": 0.13}], "agreement": {"margin": 0.05, "all methods": {"on_each_member's_sign": {"agree": 3, "disagree": 0}, "on_each_pair's_order": {"agree": 2, "disagree": 0, "too_close_to_tell": 1}}, "PBE0-D3(BJ) against ωB97M-V": {"on_each_member's_sign": {"agree": 3, "disagree": 0}, "on_each_pair's_order": {"agree": 2, "disagree": 0, "too_close_to_tell": 1}, "mean_difference": -0.0667, "mean_absolute_difference_as_percent_of_the_mean_size": 21.7, "mean_absolute_difference_in_changes_between_members_as_percent_of_their_mean_size": 35.2}, "r²SCAN-D4 against ωB97M-V": {"on_each_member's_sign": {"agree": 3, "disagree": 0}, "on_each_pair's_order": {"agree": 2, "disagree": 0, "too_close_to_tell": 1}, "mean_difference": -0.0467, "mean_absolute_difference_as_percent_of_the_mean_size": 25.0, "mean_absolute_difference_in_changes_between_members_as_percent_of_their_mean_size": 44.4}, "B2GP-PLYP-D3(BJ) against ωB97M-V": {"on_each_member's_sign": {"agree": 3, "disagree": 0}, "on_each_pair's_order": {"agree": 3, "disagree": 0}, "mean_difference": -0.02, "mean_absolute_difference_as_percent_of_the_mean_size": 20.0, "mean_absolute_difference_in_changes_between_members_as_percent_of_their_mean_size": 35.2}, "CCSD(T) against ωB97M-V": {"on_each_member's_sign": {"agree": 2, "disagree": 0}, "on_each_pair's_order": {"agree": 1, "disagree": 0}, "mean_difference": 0.175, "mean_absolute_difference_as_percent_of_the_mean_size": 34.3, "mean_absolute_difference_in_changes_between_members_as_percent_of_their_mean_size": 2.4}}}, {"quantity": "the peak of the total cross section for ionisation by electrons, in Å²", "methods_and_checks": ["The binary-encounter-Bethe (BEB) model, on PySCF's Hartree–Fock orbitals with its threshold moved to DFT's ionisation energy, or on G₀W₀'s levels from ωB97X-D3(BJ). Both have core potentials beyond Ne. On 1 measured peak cross section of a transition metal's compound, BEB on Hartree–Fock's levels is off by 0.30 Å² (2.0%), but that is too few to judge."], "members": [{"member": "ZrMe2", "note": "The singlet of ZrMe2 lies too close to its triplet to be sure of its spin.", "BEB on Hartree–Fock's levels": 12.6, "BEB on G₀W₀'s levels": 13.8}, {"member": "ZrCpMe2", "BEB on Hartree–Fock's levels": 22.1, "BEB on G₀W₀'s levels": 25.0}, {"member": "ZrCp2Me2", "BEB on Hartree–Fock's levels": 32.1, "BEB on G₀W₀'s levels": 36.7}], "agreement": {"BEB on G₀W₀'s levels against BEB on Hartree–Fock's levels": {"on_each_member's_sign": {"agree": 3, "disagree": 0}, "on_each_pair's_order": {"agree": 3, "disagree": 0}, "mean_difference": 2.9, "mean_absolute_difference_as_percent_of_the_mean_size": 13.0, "mean_absolute_difference_in_changes_between_members_as_percent_of_their_mean_size": 17.4}}}, {"quantity": "the mean static electronic polarisability, in Å³", "methods_and_checks": ["ωB97M-V without its VV10 term, in PySCF, with all electrons in x2c-TZVPPall and diffuse functions. The polarisability is the electronic part alone, from the dipole in small static fields. The check that follows covers only the members that are marked as within it. On 16 measured polarisabilities (of hydrides, halides, three metallocenes and OsO4), ωB97M-V is off by a mean of 0.31 Å³ (3.6%), which passes the limit of 6% that was set beforehand, as do its trends."], "members": [{"member": "ZrMe2", "note": "The singlet of ZrMe2 lies too close to its triplet to be sure of its spin.", "ωB97M-V": 16.7}, {"member": "ZrCpMe2", "ωB97M-V": 19.0}, {"member": "ZrCp2Me2", "ωB97M-V": 25.0}]}]}